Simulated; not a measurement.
{"fragment": "BH2OC(CH3)(CHC(CH3)(O))", "formula": "BC5H9O2", "face": "Ru(0001)", "about": "Part of a network of reactions for the thermal atomic layer deposition of Ru on itself. The slab was cut from the crystal at rev-vdW-DF2's lattice (a = 2.711, c = 4.276 Å), and is 6.4 Å thick, with its lowest 50% of atoms held. In rev-vdW-DF2's tests of this slab with Cl, CO and an adatom, a finer k-mesh than the energies' moved an energy of adsorption by up to 0.01 eV (0.5%), a wider cell (where the site was the same) by 0.01 eV (0.6%), and more held layers by 0.07 eV (3.3%), where the percentages are of those energies' mean size.", "method": "Plane-wave PAW DFT. rev-vdW-DF2 made the structures and vibrations, from starts that learned potentials proposed, and r²SCAN+rVV10, optB88-vdW and RPBE are single points on those structures. optB88-vdW is close kin to rev-vdW-DF2, so their agreement shows little, and RPBE has no dispersion, so it binds large fragments too weakly. A star marks what is adsorbed. Each fragment is alone in its cell on a clean face, where a film that grows is crowded and rough. Energies are electronic, with no zero-point energy unless they say so. The slab is Ru64, with its lowest 32 atoms held, in a cell of 1.02 nm² by 25 Å, with a dipole correction. Its k-mesh is 2×2 shifted for structures and 3×3 shifted for energies, which are extrapolated from a Gaussian smearing of 0.2 eV. Each energy had a search for lower electronic states. rev-vdW-DF2's also tested for a magnet, and the other methods have spin only where it found one. Free molecules and solids were relaxed in rev-vdW-DF2 too, in cells and meshes of their own, and each method has one cutoff for them and the slab. Atoms count as bonded within 1.22 times the sum of their covalent radii plus 0.1 Å, and hollows of different stacking aren't told apart. Wavenumbers are with the slab held still, so by the reduced mass the stretch of a bond to one of its atoms is too low, by up to about half where that atom is much the lighter.", "search": "The learned potential PET-MAD relaxed 112 starts, which were made by docking it at random sites. It then tried 96 changes to the lowest. Another learned potential relaxed 144 more starts. DFT relaxed 5 of the proposed structures.", "known_errors": ["Against 9 binding energies of H, O and small molecules on Ru, Rh and Ir, derived from measurements, the mean absolute error was 0.33 eV (29% of the mean size) in rev-vdW-DF2, 0.49 (43%) in r²SCAN+rVV10, 0.33 (29%) in optB88-vdW and 0.29 (25%) in RPBE. In rev-vdW-DF2, all of them were too strong. RPBE's error is mostly that of NH₃ and two alkanes, which it binds too weakly or not at all. In rev-vdW-DF2, 7 differences between them of over 0.2 eV (0.61 on average) were 25% off, and 100% had the right sign. So rev-vdW-DF2 missed our pass mark (0.2 eV and 25%, with differences under 50% off and 85% right in sign). Trends between faces are barely tested. No measured case had a halogen, a precursor or a large ligand, or was on Mo or a compound.", "A random 75 early fragments were searched again, about three times as hard and from another seed. In rev-vdW-DF2 that found a state over 0.1 eV lower (3% of a mean formation energy) in 6 of them, by at most 0.8 eV. The larger ones among them had had about 50 to 65 starts on PET-MAD, where later ones have 112."], "first_starts_that_became_something_else_on_PET-MAD": {"BHOC(CH3)(CHC(CH3)(O))* + H*": 4, "cyclo[BHOC(CH3)CHC(CH3)O]* + H*": 1, "BOC(CH3)(CHC(CH3)(O))* + 2 H*": 1, "cyclo[BHC(CH3)(CHC(CH3)(O))O]* + H*": 1, "others": 1}, "adsorption_energy_eV": {"reaction": "BH2OC(CH3)(CHC(CH3)(O))(g) → BH2OC(CH3)(CHC(CH3)(O))*", "rev-vdW-DF2": -2.72, "r²SCAN+rVV10": -3.29, "optB88-vdW": -2.51, "RPBE": -0.55, "range": "2.74 eV, 121% of their mean size (0.78 eV without RPBE)", "signs": "agree"}, "formation_energy_eV": {"reaction": "BH3(g) + 2 H2O(g) + 5 CH4(g) → BH2OC(CH3)(CHC(CH3)(O))* + 9 H2(g)", "rev-vdW-DF2": 0.83, "r²SCAN+rVV10": 0.96, "optB88-vdW": 0.97, "RPBE": 4.1, "range": "3.27 eV, 191% of their mean size (0.14 eV without RPBE)", "signs": "agree"}, "desorption": {"about": "Whole, by detailed balance with an ideal gas, assuming that every collision sticks with no barrier, on 15 sites a nm². It may react sooner. The adsorbate's atoms vibrate harmonically on a rigid slab, with imaginary modes and those under 50 cm⁻¹ raised to that, which understates the entropy of what is loosely bound.", "°C": [200, 300, 400], "rev-vdW-DF2_zero_point_change_on_adsorbing_eV": -0.15, "free_energy_of_adsorption_at_10_Pa_eV": {"rev-vdW-DF2": [-1.33, -1.01, -0.69], "r²SCAN+rVV10": [-1.89, -1.58, -1.26], "optB88-vdW": [-1.11, -0.79, -0.48]}, "log10_rate_constant_per_s": {"rev-vdW-DF2": [-10.3, -5.0, -1.4], "r²SCAN+rVV10": [-16.3, -10.0, -5.6], "optB88-vdW": [-7.9, -3.1, 0.2], "range": [8.4, 6.9, 5.8]}, "unbound_at_this_structure_or_too_weakly_bound_for_a_rate_in": ["RPBE"]}, "in_rev-vdW-DF2": {"bonded": "B to 3 Ru; H to 1 Ru (×2); O to 1 Ru (×2); C to 1 Ru (×2)", "bonds_to_the_slab_Å": {"B1–Ru(s)": [2.13, 2.26, 2.27], "H2–Ru(s)": [1.86], "H3–Ru(s)": [1.76], "O4–Ru(s)": [2.22], "C5–Ru(s)": [2.19], "C10–Ru(s)": [2.23], "O17–Ru(s)": [2.05]}, "own_bonds_Å": {"B1–H2": 1.32, "B1–H3": 1.37, "B1–O4": 1.43, "O4–C5": 1.51, "C5–C6": 1.51, "C5–C10": 1.5, "C10–C12": 1.42, "C12–C13": 1.51, "C12–O17": 1.32}, "bader_charge_e": -0.88, "bader_charges_e": {"B1": 1.28, "O4": -1.21, "C5": 0.21, "C6": 0.03, "C10": -0.12, "C12": 0.62, "C13": 0.0, "O17": -1.07}, "work_function_eV": {"clean": 5.3, "with_it": 4.49}, "d_band_centre_of_the_bonded_atoms_when_clean_eV": -1.46, "largest_move_of_a_slab_atom_Å": 0.09, "wavenumbers_cm-1": "90 105 132 146 200 209 249 253 289 303 336 359 402 428 449 493 501 563 587 656 690 781 798 873 907 954 974 982 1037 1042 1138 1146 1158 1292 1296 1337 1349 1356 1389 1421 1423 1434 1659 1759 2721 2900 2936 2997 3014 3031 3039", "poses_and_their_eV_above_it_on_the_structures_mesh": [["B to 3 Ru; H to 1 Ru (×2); O to 1 Ru (×2); C to 1 Ru (×2)", 0.0], ["B to 3 Ru; H to 1 Ru (×2); C to 1 Ru (×2); C to 2 Ru; O to 2 Ru", 0.03], ["B to 3 Ru; H to 1 Ru (×2); O to 1 Ru (×2); C to 1 Ru (×2)", 0.11], ["B to 3 Ru; H to 1 Ru (×3); C to 1 Ru (×2); C to 2 Ru; O to 1 Ru", 0.13], ["B to 3 Ru; H to 1 Ru (×3); C to 1 Ru (×2); C to 2 Ru; O to 1 Ru", 0.19]], "structure_Å": "B1 0.00 0.00 1.54; H2 -1.15 -0.54 1.89; H3 1.04 -0.86 1.76; O4 0.23 1.28 2.13; C5 1.63 1.84 2.07; C6 2.45 1.24 3.19; H7 2.58 0.16 3.07; H8 1.96 1.44 4.16; H9 3.45 1.71 3.20; C10 1.38 3.32 2.18; H11 0.44 3.59 2.68; C12 2.42 4.28 2.26; C13 2.18 5.63 2.86; H14 1.11 5.86 3.00; H15 2.71 5.68 3.83; H16 2.64 6.45 2.26; O17 3.69 3.97 2.06; Ru(s) -1.55 -0.75 0.08; Ru(s) 1.23 -0.82 0.01; Ru(s) -0.20 1.64 -0.02; Ru(s) 2.48 1.57 0.06; Ru(s) 1.18 3.96 0.06; Ru(s) 3.89 3.92 0.02"}, "run_times": ["a search for a fragment's poses with the learned potential PET-MAD (81 atoms): 783 s on 16 vCPUs (Intel Xeon).", "relaxations with a learned potential, and not DFT (81 atoms): 24 s on one shared H100.", "rev-vdW-DF2 relaxation of a slab, 6 runs (64 to 81 atoms): 29 to 335 s each on 16 vCPUs (AMD EPYC, Intel Xeon).", "rev-vdW-DF2 single point on a slab, with a search for lower electronic states, 4 runs (64 to 81 atoms): 18 to 845 s each on 16 vCPUs (AMD EPYC, Intel Xeon).", "r²SCAN+rVV10 single point on a slab, with a search for lower electronic states, 2 runs (64 to 81 atoms): 115 to 140 s each on 16 vCPUs (AMD EPYC).", "optB88-vdW single point on a slab, with a search for lower electronic states, 2 runs (64 to 81 atoms): 35 to 52 s each on 16 vCPUs (AMD EPYC).", "RPBE single point on a slab, with a search for lower electronic states, 2 runs (64 to 81 atoms): 31 to 49 s each on 16 vCPUs (AMD EPYC).", "rev-vdW-DF2 force constants of an adsorbate by finite differences in the DFT code, 3 runs (81 atoms): 494 to 1,057 s each on 16 vCPUs (AMD EPYC, Intel Xeon)."]}